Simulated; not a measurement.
{"formula": "SrTe3", "space_group": "P-42_1m", "property": "effective masses", "method": {"name": "r²SCAN+rVV10 without spin–orbit coupling or phonons, as the bare bands' conductivity masses, averaged over each edge's carriers at 300 K", "program": "The DFT code and BoltzTraP2 26.3.1", "known_error": "In our tests against HSE06 with spin–orbit coupling, r²SCAN's mean masses were 8% off for the electrons of 12 semiconductors and 13% off for the holes of nine, which were mostly too light."}, "notes": ["A carrier's mass is the harmonic mean over directions.", "The distance to the next band is the least at one k-point, among the states within 0.1 eV of the edge.", "Spin–orbit coupling on its heavy atoms can change the masses markedly.", "Coordinates of k are in the reciprocal axes of the conventional cell.", "The remaining notes are on the crystal's structure and ground state.", "Without spin–orbit coupling, a narrow gap in r²SCAN+rVV10 of a compound of Sb, Te, Hg or Tl can be too wide as well as too narrow."], "values": {"electron_mass_mₑ": 0.45, "electron_masses_by_direction_mₑ": {"in the ab plane": 0.39, "along c": 0.64}, "electron_density_of_states_mass_mₑ": 0.63, "effective_density_of_conduction_states_at_300_K_per_cm3": 1.3e+19, "conduction_bottom_at": "near k = (0, 0, 0.09)", "distance_to_the_next_conduction_band_eV": 0.34, "hole_mass_mₑ": 0.68, "hole_masses_by_direction_mₑ": {"in the ab plane": 0.6, "along c": 0.93}, "hole_density_of_states_mass_mₑ": 0.75, "effective_density_of_valence_states_at_300_K_per_cm3": 1.6e+19, "valence_top_at": "Z", "distance_to_the_next_valence_band_eV": 0.45}, "structure": {"cell": {"a": 7.855, "c": 4.247}, "sites": [["Sr", "2a", 0, 0, 0], ["Te", "2c", 0, 0.5, 0.1134], ["Te", "4e", 0.2051, 0.7051, 0.5033]], "relaxed_in": "r²SCAN+rVV10", "starting_structure": "a calculated one from the Alexandria database"}, "ground_state": {"method": "r²SCAN+rVV10", "program": "dft", "energy_above_hull_meV_per_atom": 72, "magnetic_order": "none"}, "run_times": {"this_property": ["r²SCAN+rVV10 single point with band energies, 2 runs (8 atoms, 80 k-points): 10 s (bands at 1 k-point) and 17 s (bands at 33 k-points) on 4 vCPUs (AMD EPYC).", "r²SCAN+rVV10 single point with band energies, 5 runs (8 atoms, 80 k-points): from 12 s (bands at 154 k-points) to 22 s (bands at 320 k-points) on 16 vCPUs, summing to 82 s.", "BoltzTraP2, band interpolation and Boltzmann transport (8 atoms, 6 bands, 522 irreducible k-points): 11 s on 4 vCPUs (Intel Xeon).", "Together these used 24 vCPU-minutes."]}}